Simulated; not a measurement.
{"fragment": "Ti", "formula": "Ti", "covered_by": "Si*, 12 in the cell, or 8.8 a nm²", "face": "C54-TiSi₂(111)", "about": "Part of a network of reactions for the thermal atomic layer deposition of TiSi2 on itself. The slab was cut from the crystal at rev-vdW-DF2's lattice (a = 4.805, b = 8.267, c = 8.541 Å), and is 6.9 Å thick, with its lowest 42% of atoms held and Si outermost. In rev-vdW-DF2 it had the lowest surface energy of 26 endings of 9 low-index faces that aren't polar, each in its smallest cell, at chemical potentials midway between those of the film's equilibria with its two neighbouring solids. In rev-vdW-DF2's tests of this slab with Cl, CO and an adatom, a finer k-mesh than the energies' moved an energy of adsorption by up to 0.01 eV (1.1%), a wider cell (where the site was the same) by 0.006 eV (0.5%), and more held layers by 0.04 eV (3.5%), where the percentages are of those energies' mean size. The film is taken to be this form of the crystal, though it may grow in another, or be amorphous.", "method": "Plane-wave PAW DFT in our DFT code. rev-vdW-DF2 made the structures and vibrations, from starts that learned potentials proposed, and r²SCAN+rVV10, optB88-vdW and RPBE are single points on those structures. optB88-vdW is close kin to rev-vdW-DF2, so their agreement shows little. RPBE has no dispersion, so it binds large fragments too weakly, to the slab and to each other. A star marks what is adsorbed. Energies are electronic, with no zero-point energy unless they say so. PET-MAD ran with D3 dispersion. The slab is Ti24Si48, with its lowest 30 atoms held, in a cell of 1.36 nm² by 22.5 Å, with a dipole correction. Its k-mesh is 2×2 shifted for structures and 3×3 for energies, which are extrapolated from a Gaussian smearing of 0.2 eV. Each energy had a search for lower electronic states. rev-vdW-DF2's also tested for a magnet, and the other methods have spin only where it found one. In a bond or a structure the slab's atoms are marked (s) and the layer's (l), and z is from the slab's highest atom under the layer alone. Atoms count as bonded within 1.22 times the sum of their covalent radii plus 0.1 Å, and hollows of different stacking aren't told apart. Wavenumbers are with the slab held still, so by the reduced mass the stretch of a bond to one of its atoms is too low, by up to about half where that atom is much the lighter. The layer is held still too, so the stretch of a heavy atom's bond to one of its light atoms can be several times too low. The layer serves as the surface. Its atoms stay near their places in the lowest arrangement found in which all touch the slab, and none of the slab's moves by over about 1.8 Å. Each energy is taken against that layer alone. Whatever the equation names is added to the whole layer. Whether such a layer would form, or last at a process's temperature, isn't tested here.", "the_layer_alone_in_rev-vdW-DF2": {"copies_by_their_bonds": {"Si to 4 Si and 2 Ti": 6, "Si to 2 Si and 1 Ti": 6}, "contacts_of_bonding_length_between_copies": {"Si–Si": 12}, "it_rebuilds_the_face": "It moves atoms of the slab by up to about 1.2 Å."}, "known_errors": ["Against 9 binding energies of H, O and small molecules on Ru, Rh and Ir, derived from measurements, the mean absolute error was 0.33 eV (29% of the mean size) in rev-vdW-DF2, 0.49 (43%) in r²SCAN+rVV10, 0.33 (29%) in optB88-vdW and 0.29 (25%) in RPBE. In rev-vdW-DF2, all of them were too strong. RPBE's error is mostly that of NH₃ and two alkanes, which it binds too weakly or not at all. In rev-vdW-DF2, 7 differences between them of over 0.2 eV (0.61 on average) were 25% off, and 100% had the right sign. So rev-vdW-DF2 missed our pass mark (0.2 eV and 25%, with differences under 50% off and 85% right in sign). Trends between faces are barely tested. No measured case had a halogen, a precursor or a large ligand, or was on Mo or a compound.", "That check is of clean faces. Among spectators only two values were checked, water's binding among O on Ru and CO's barrier to burning among O on Rh (with 0.44 of a layer, against the measured 0.5), and the mean absolute error was 0.18 eV (20% of the mean size) in rev-vdW-DF2, 0.33 (37%) in r²SCAN+rVV10, 0.18 (21%) in optB88-vdW and 0.27 (30%) in RPBE. These are too few for a pass.", "A lower arrangement may exist. A fragment that is no step's reactant has seldom had such a start.", "Of 161 random states and tops on covered faces, a search twice as long from another seed found one lower by over 0.1 eV for 29 (18%), by 1.12 eV at most, and only a higher one for 25. It found one for 1 of the 2 that had none.", "In 14 random cases with no spin in the narrower cells, VASP's r²SCAN+rVV10 gave the saddles' heights over their two ends within 0.008 eV of this program's on average (1.0% of their mean size), and 0.04 eV at worst."], "search": "The learned potential PET-MAD relaxed 32 starts. Another learned potential relaxed the lowest again, with more starts. DFT relaxed 1 of the proposed structures.", "reaction": "Ti(solid) → Ti*", "its_energy_eV": {"covered": {"rev-vdW-DF2": -0.66, "r²SCAN+rVV10": -0.83, "optB88-vdW": -0.58, "RPBE": -0.63, "range": "0.25 eV, 37% of their mean size (0.25 eV without RPBE)", "signs": "agree"}, "clean": {"rev-vdW-DF2": -0.23, "r²SCAN+rVV10": -0.38, "optB88-vdW": -0.22, "RPBE": -0.28}}, "rise_from_the_clean_face_eV": {"rev-vdW-DF2": -0.43, "r²SCAN+rVV10": -0.45, "optB88-vdW": -0.36, "RPBE": -0.35, "range": "0.10 eV, 25% of their mean size (0.09 eV without RPBE)", "signs": "agree"}, "in_rev-vdW-DF2": {"bonded": "Ti to 5 Si and 1 Ti", "bonded_on_the_clean_face": "Ti to 4 Si and 2 Ti", "bonds_to_the_slab_Å": {"Ti1–Si(s)": [2.4, 2.58], "Ti1–Si(l)": [2.47, 2.55, 2.56], "Ti1–Ti(s)": [2.95]}, "bader_charge_e": 1.08, "work_function_eV": {"the_layer_alone": 5.03, "with_it": 4.77}, "wavenumbers_cm-1": "188 251 290", "structure_Å": "Ti1 0.00 0.00 1.14; Ti(s) -1.73 0.19 -1.24; Si(s) 0.25 -1.35 -1.04; Si(s) 0.48 2.09 0.08; Si(l) 2.35 0.21 0.44; Si(l) 1.17 -2.26 1.07; Si(l) -1.86 1.76 1.08"}, "run_times": ["a search for a fragment's layers with the learned potential PET-MAD (102 atoms): 2,171 s on 16 vCPUs (AMD EPYC).", "anneals by molecular dynamics, and relaxations with a learned potential, and not DFT (84 atoms): 143 s on one shared H100.", "relaxations with a learned potential, and not DFT, 2 runs (84 to 85 atoms): 1 to 9 s each on one shared H100.", "rev-vdW-DF2 relaxation of a slab in our DFT code, 4 runs (84 to 85 atoms): 45 to 83 s each on 16 vCPUs (AMD EPYC).", "rev-vdW-DF2 single point on a slab in our DFT code, with a search for lower electronic states, 3 runs (84 to 85 atoms): 39 to 283 s each on 16 vCPUs (AMD EPYC, Intel Xeon).", "a search for a fragment's poses with the learned potential PET-MAD (85 atoms): 113 s on 16 vCPUs (AMD EPYC).", "r²SCAN+rVV10 single point on a slab in our DFT code, with a search for lower electronic states, 2 runs (84 to 85 atoms): 120 to 125 s each on 16 vCPUs (AMD EPYC).", "optB88-vdW single point on a slab in our DFT code, with a search for lower electronic states, 2 runs (84 to 85 atoms): 49 to 70 s each on 16 vCPUs (AMD EPYC, Intel Xeon).", "RPBE single point on a slab in our DFT code, with a search for lower electronic states, 2 runs (84 to 85 atoms): 30 to 39 s each on 16 vCPUs (AMD EPYC).", "rev-vdW-DF2 force constants of an adsorbate by finite differences in our DFT code (85 atoms): 72 s on 16 vCPUs (AMD EPYC)."]}